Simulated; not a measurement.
{"formula": "La3CoGa2O9", "space_group": "P-3m1", "property": "lattice thermal conductivity", "of": {"temperature_K": 300}, "method": {"name": "harmonic phonons by finite displacements in r²SCAN+U", "program": "Our DFT code for the forces and phonopy 4.13 for the interpolation, with our own scripts for the force constants and sums", "known_error": "In our tests of r²SCAN, 11 of 136 crystals with a measured structure had an imaginary mode, and in 7 crystals whose lowest mode was at 20i to 73i cm⁻¹, VASP's lay within 9 cm⁻¹ of it."}, "notes": ["The remaining notes are on the crystal's structure and ground state.", "In a compound of low-spin Fe, Co or Ni without moments, the gap in r²SCAN+U can be too wide as well as too narrow."], "caution": "Some of these results are doubtful; see the notes after them.", "values": {"conductivity_W_per_m_K": null}, "structure": {"cell": {"a": 5.44, "c": 6.663}, "sites": [["La", "1a", 0, 0, 0], ["La", "2d", "1/3", "2/3", 0.3393], ["Co", "1b", 0, 0, 0.5], ["Ga", "2d", "1/3", "2/3", 0.8335], ["O", "3e", 0.5, 0, 0], ["O", "6i", 0.1649, 0.8351, 0.6637]], "relaxed_in": "r²SCAN+U (U = 2.3 eV on Co)", "starting_structure": "a calculated one from the Alexandria database"}, "ground_state": {"method": "r²SCAN+U", "program": "our DFT code", "energy_above_hull_meV_per_atom": 26, "magnetic_order": "none"}, "notes_on_the_results": {"notes": ["No conductivity was calculated, since the Boltzmann equation needs every phonon to be real.", "There are imaginary modes at 4 of the 4 wavevectors that were calculated. The lowest calculated mode is 182i cm⁻¹ at A. It has 100% of its kinetic energy on O, and moves the atoms mostly perpendicular to c. O moves furthest. So the crystal would distort at 0 K, unless zero-point motion prevents it. Heat can make such a structure stable, which harmonic phonons can't show."]}, "run_times": {"this_property": ["Our DFT code, r²SCAN+U single point (15 atoms, 144 k-points): 23 s on 4 vCPUs (Intel Xeon).", "Our DFT code, r²SCAN+U single point, 52 runs: from 8 s (15 atoms, 144 k-points) to 48 s (30 atoms, 72 k-points) on 16 vCPUs, summing to 23 min.", "Our DFT code, r²SCAN+U DFPT permittivity and Born charges with their ground state (15 atoms, 100 k-points, further k-points of its own for the field's response): 28 s on 16 vCPUs (Intel Xeon).", "phonopy, phonon spectrum and thermal properties from given force constants (15 atoms): 4 s on 4 vCPUs (AMD EPYC).", "phonopy, phonon density of states from given force constants (15 atoms): 3 s on 4 vCPUs (AMD EPYC).", "Together these used 6.3 vCPU-hours."]}}